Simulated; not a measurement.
{"formula": "BeAs2", "space_group": "C2/c", "property": "point defect", "of": {"defect": "Ge on As's site", "site": ["As", "8f", 0.2381, 0.3122, 0.2504]}, "method": {"name": "HSE06 supercell at one k-point, with the atoms held where r²SCAN left them after a search in PBEsol, and corrected for its size", "program": "VASP 6.6.1, with our DFT code for the band gap and the permittivities, and pydefect 0.10.1 for the correction", "known_error": "Only two deep acceptors' levels were checked, which were 0.06 and 0.13 eV deeper than measured."}, "notes": ["Charges from +1 to −1 were calculated, in a supercell of 48 atoms whose images lie 9.9 Å apart. There, at one mean-value k-point, away from Γ, VASP relaxed ten defect structures with PBEsol, and then, with r²SCAN, the best at each charge that the defect held. A relaxation stops, often at its first step in the second functional, once it is predicted to gain under 4 meV more in the first or 8 meV in the second, and that gain is counted. One that runs out of steps may have up to 50 meV left. The size correction (after Kumagai and Oba) uses a static permittivity of 11.5 to 12.0 by axis. Of three sites it is on the one that is lowest at a charge of −1, by 0.05 and 0.24 eV in PBEsol. Its other charges were started only there, and on another site its levels may differ. Of the five sites that As has, only three were calculated.", "Only the nearest neighbours are listed, so longer bonds may be left out.", "A shallow level's depth isn't the hybrid's own, since the model takes its mass and permittivity from the study in r²SCAN."], "caution": "Some of these results are doubtful; see the notes after them.", "values": {"host_band_gap_eV": 1.01, "stable_charges": [0, -1], "transition_levels": [{"charges": "0/-1", "above_valence_band_eV": 0.03, "below_conduction_band_eV": 0.98, "kind": "shallow acceptor"}]}, "structure": {"cell": {"a": 10.694, "b": 10.692, "c": 8.369, "beta": 108.61}, "sites": [["Be", "8f", 0.0826, 0.1862, 0.0755], ["Be", "8f", 0.17, 0.4389, 0.4242], ["As", "4e", 0, 0.0746, 0.25], ["As", "4e", 0, 0.5503, 0.25], ["As", "8f", 0.0798, 0.3125, 0.5705], ["As", "8f", 0.1691, 0.0627, 0.9273], ["As", "8f", 0.2381, 0.3122, 0.2504]], "relaxed_in": "r²SCAN", "starting_structure": "a guess, made by putting other elements into another crystal's structure, and relaxing or resizing it with learned potentials"}, "ground_state": {"method": "r²SCAN", "program": "our DFT code", "energy_above_hull_meV_per_atom": 0, "magnetic_order": "none"}, "notes_on_the_results": {"notes": ["VASP then ran HSE06 on two of the defect's structures and on the perfect cell, with the atoms held. Those are the states that were stable in r²SCAN or might become so, and the hybrid hasn't tested any other charge. The valence-band top is the perfect cell's highest level, moved by r²SCAN's step from its k-point to the true top, and the gap of 1.0 eV is HSE06's by our DFT code.", "As the Fermi level rises through the gap, the defect's charge goes from 0 to −1. (0/−1) is shallow: no deeper state of its hole was found, and a hydrogen-like model with a calculated band mass of 0.3 free-electron masses binds it by roughly 0.029 eV. No positive state was found to be stable in the gap.", "Counting from the valence-band top, the study from r²SCAN's energies, in the same gap, has (0/−1) shallow, about 0.029 eV from the valence-band top by a hydrogen-like model.", "At a charge of −1, it has 2 Be at 2.27 Å and 2 As at 2.44 Å, where As had 2 Be at 2.27 Å and 2 As at 2.44 Å.", "In HSE06 some of the charge is in a band at a charge of 0, so that state is left out.", "These further numbers aren't settled. A state at a charge of 0 isn't counted, since some of the charge is in a band. If it is counted, then by HSE06's own states, at 0 and −1, (0/−1) lies 0.11 eV above the valence-band top. The energy of so spread a hole depends on the cell. At its one k-point, the perfect crystal's highest filled level lies 0.36 eV below the valence-band top, and the hole gains up to 0.14 eV by exchange with itself.", "The remaining notes are on the crystal's structure and ground state.", "At its size, the gap in r²SCAN is typically 20 to 40% too narrow, by our tests, and can be under half the real one."]}, "run_times": {"this_property": ["Our DFT code, r²SCAN single point (24 atoms, 18 k-points): 17 s on 4 vCPUs (AMD EPYC).", "Our DFT code, HSE06 single point with band energies, 2 runs (24 atoms, 45 k-points): 4.1 min (bands at 2 k-points) and 4.5 min (bands at 1 k-point) on 32 vCPUs (AMD EPYC).", "Our DFT code, r²SCAN single point with band energies (24 atoms, 45 k-points, bands at 4 k-points): 12 s on 16 vCPUs (AMD EPYC).", "Our DFT code, r²SCAN DFPT Γ-point phonons, permittivity and Born charges with their ground state (24 atoms, 100 k-points, further k-points of its own for the field's response): 5.8 min on 16 vCPUs (AMD EPYC).", "pydefect, finite-size charge corrections, 10 runs: 2 s each on 4 vCPUs, summing to 20 s.", "Its runs, timed or not, include those on the perfect crystal, and the semilocal search for the defect's structures."]}}